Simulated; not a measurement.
{"formula": "Nb3Br8", "space_group": "R-3m", "property": "orbital make-up of the electronic states", "method": {"name": "r²SCAN+rVV10, with Löwdin's projections of the states", "program": "our DFT code", "known_error": "In our tests on 61 crystals, our DFT code and VASP agreed within 0.05 eV on a centre and 1 point on a share nine times in ten, but another choice of orbitals often changes a share by 10 to 60% of itself, and typically moves a centre by 0.1 eV, or by 0.3 for an early metal's d and 0.7 for a metal's p."}, "notes": ["Our DFT code projects the states on free atoms' orbitals, made orthogonal by Löwdin's method, and our own script averages over energy, so counts and shares are approximate.", "A shell's centre is the mean energy of the middle 80% of its filled states, over all its element's atoms, and its marks are the means around their 10% and 90% points. Its count includes its share of the bonds, so a formally empty shell has one too.", "Energies are from the valence-band top, and states are counted down to −17 eV. A shell may have gaps between its marks, so its centre is a mean and needn't be a level. Weight in a distant band can pull a mark far out, and the centre too.", "The shares of the highest filled and the lowest empty state are means over any states that are degenerate with them. Those within 0.3 eV can differ, since a flatter band nearby can outweigh that state.", "The rest of the states lies in shells that aren't named, such as most elements' outer s, or in no orbital, as between the atoms. Most metals' empty p shells aren't projected on, so their neighbours' counts and shares take in part of that weight.", "These states are calculated without spin–orbit coupling, which would split Br 4p.", "The remaining notes are on the crystal's structure and ground state.", "r²SCAN+rVV10 can choose the wrong magnetic order, or give one to a crystal that really has none."], "caution": "The crystal's structure or ground state is in some doubt; see the notes after the results.", "values": {"filled_shells": {"Nb 4d": {"electrons_per_atom": 4.0, "centre_eV": -3.06, "lower_mark_eV": null, "upper_mark_eV": -0.7}, "Br 4p": {"electrons_per_atom": 5.2, "centre_eV": -4.28, "lower_mark_eV": -6.0, "upper_mark_eV": -2.5}}, "shares_within_0.3_eV_of_the_valence_band_top_percent": {"Nb 4d": 68, "Br 4p": 28, "the rest": 4}, "shares_within_0.3_eV_of_the_conduction_band_bottom_percent": {"Nb 4d": 72, "Br 4p": 25, "the rest": 3}, "shares_of_the_highest_filled_state_percent": {"Nb 4d": 68, "Br 4p": 27, "the rest": 4}, "shares_of_the_lowest_empty_state_percent": {"Nb 4d": 72, "Br 4p": 24, "the rest": 3}}, "structure": {"cell": {"a": 7.087, "c": 39.099}, "sites": [["Nb", "18h", 0.1343, 0.8657, 0.4154], ["Br", "6c", 0, 0, 0.2151], ["Br", "6c", 0, 0, 0.3648], ["Br", "18h", 0.1636, 0.8364, 0.9546], ["Br", "18h", 0.1666, 0.8334, 0.5398]], "relaxed_in": "r²SCAN+rVV10", "starting_structure": "a measured one from the Crystallography Open Database"}, "ground_state": {"method": "r²SCAN+rVV10", "program": "our DFT code", "energy_above_hull_meV_per_atom": 0, "magnetic_order": "antiferromagnetic"}, "notes_on_the_results": {"notes": ["Part of Nb 4d lies far down, among the s bands, which pull its lower mark down to −7.8 eV, so that isn't given as a value.", "The remaining notes are on the crystal's structure and ground state.", "Where a spin is spread over several atoms, as here, the gap in r²SCAN+rVV10 was typically about half of HSE06's in our tests."]}, "run_times": {"this_property": ["Our DFT code, r²SCAN+rVV10 single point with density of states (22 atoms, 5×5×5 k-mesh, 9×9×9 k-mesh for the density of states, spin-polarised): 3.8 min on 16 vCPUs (AMD EPYC)."]}}